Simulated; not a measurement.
{"step": "Ni(Me-amd)* + H* → Ni* + HMe-amd*", "abbreviations": {"HMe-amd": "N,N'-dimethylacetamidine, C4H10N2", "Me-amd": "N,N'-dimethylacetamidinate, C4H9N2"}, "face": "NiAl(110)", "about": "Part of a network of reactions for the thermal atomic layer deposition of NiAl on itself. The slab was cut from the crystal at rev-vdW-DF2's lattice (a = 2.881 Å), and is 6.2 Å thick, with its lowest 50% of atoms held and Al and Ni outermost. In rev-vdW-DF2 it had the lowest surface energy of 8 endings of 5 low-index faces that aren't polar, each in its smallest cell, at chemical potentials midway between those of the film's equilibria with its two neighbouring solids. In rev-vdW-DF2's tests of this slab with Cl, CO and an adatom, a finer k-mesh than the energies' moved an energy of adsorption by up to 0.02 eV (1.2%), a wider cell (where the site was the same) by 0.01 eV (1.1%), and more held layers by 0.04 eV (2.9%), where the percentages are of those energies' mean size.", "method": "Plane-wave PAW DFT in our DFT code. rev-vdW-DF2 made the structures and vibrations, from starts that learned potentials proposed, and r²SCAN+rVV10, optB88-vdW and RPBE are single points on those structures. optB88-vdW is close kin to rev-vdW-DF2, so their agreement shows little, and RPBE has no dispersion, so it binds large fragments too weakly. A star marks what is adsorbed. Each fragment is alone in its cell on a clean face, where a film that grows is crowded and rough. Energies are electronic, with no zero-point energy unless they say so. The slab is Al32Ni32, with its lowest 32 atoms held, in a cell of 0.94 nm² by 25 Å, with a dipole correction. Its k-mesh is 2×2 shifted for structures and 3×3 for energies, which are extrapolated from a Gaussian smearing of 0.2 eV. Each energy had a search for lower electronic states. rev-vdW-DF2's also tested for a magnet, and the other methods have spin only where it found one. Wavenumbers are with the slab held still, so by the reduced mass the stretch of a bond to one of its atoms is too low, by up to about half where that atom is much the lighter. Reactants and products are each at their lowest found, and apart, from runs that aren't among those timed here. Atoms count as bonded within 1.22 times the sum of their covalent radii plus 0.1 Å, and hollows of different stacking aren't told apart.", "search": "The learned potential PET-MAD began 32 scans, and refined the lowest. Another learned potential climbed from 32 copies of the lowest tops. DFT tried 3 of the lowest paths, and a lower one may exist. Moves between sites and conformers are taken to be faster than the step. One calculator jumped between all these structures, which is the likely cause of any warning on its trajectory's energy.", "known_errors": ["Against 15 barriers of small molecules on Ru, Rh, Ir and NiAl, derived from measurements (three are those of functionals that match molecular beams, one of them RPBE), the mean absolute error was 0.41 eV (46% of the mean size) in rev-vdW-DF2, 0.50 (55%) in r²SCAN+rVV10, 0.35 (39%) in optB88-vdW and 0.16 (18%) in RPBE. On average rev-vdW-DF2 put the 7 from the gas 0.56 eV (77%) too low, the 5 splittings on the surface 0.29 eV (31%) too low and the 3 recombinations 0.28 eV (22%) too high. In rev-vdW-DF2, 29 differences between them of over 0.2 eV (0.87 on average) were 58% off, and 86% had the right sign. So rev-vdW-DF2 missed our pass mark (0.2 eV and 25%, with differences under 50% off and 85% right in sign). RPBE met it. Trends between faces are barely tested. No measured case had a halogen, a precursor or a large ligand, or was on Mo or a silicide.", "In all 26 whole reactions that were checked against tabulated enthalpies (of metal halides, carbonyls and RuO₄), all four methods put the way from the gaseous precursor to the film too far uphill, by a mean 1.6 to 1.9 eV a molecule (47% to 57% of the mean size). Their spread doesn't show this error, and how it's shared among the steps is unknown.", "A random 162 steps were searched again on PET-MAD alone, about three times as hard and from another seed. In rev-vdW-DF2 its top was over 0.1 eV lower (about 14% of a typical barrier) in 24, and that much higher in 11. Only 10 of the lower ones were converged saddles that lead to the products, and those were at most 0.5 eV lower.", "As a test of the program alone, VASP made r²SCAN+rVV10 single points on the same structures for 1099 steps of smaller fragments without spin. Its barriers differed from our DFT code's by a mean 0.004 eV (0.6% of their mean size), and by at most 0.03."], "outcome": "The top is a saddle that was converged on DFT's forces, with a negative curvature along its mode. DFT relaxations from its two sides gave the structures before and after it. Those could stop at 0.05 eV/Å, so either may be a shelf and no true minimum. It's the highest point of a path of several stages, not all of which DFT followed.", "top_above_the_reactants_eV": {"rev-vdW-DF2": 1.09, "r²SCAN+rVV10": 1.25, "optB88-vdW": 1.13, "RPBE": 1.25, "range": "0.16 eV, 14% of their mean size (0.16 eV without RPBE)"}, "reaction_energy_eV": {"rev-vdW-DF2": 0.57, "r²SCAN+rVV10": 0.64, "optB88-vdW": 0.6, "RPBE": 1.11, "range": "0.54 eV, 74% of their mean size (0.07 eV without RPBE)", "signs": "agree"}, "rates": {"about": "By transition-state theory, at kT/h over the highest in free energy of the top and the two sides, with no tunnelling, diffusion or count of equivalent paths. Where two fragments meet, a constant is per site, and is to be multiplied by both coverages. The adsorbate's atoms vibrate harmonically on a rigid slab, with imaginary modes and those under 50 cm⁻¹ raised to that, which understates the entropy of what is loosely bound.", "°C": [200, 300, 400], "forward": {"rev-vdW-DF2_zero_point_change_to_the_top_eV": -0.04, "rev-vdW-DF2_prefactor_over_the_top_at_300_°C_per_s": "9.5e+12", "log10_rate_constant_per_s": {"rev-vdW-DF2": [1.8, 3.8, 5.2], "r²SCAN+rVV10": [0.0, 2.3, 4.0], "optB88-vdW": [1.4, 3.5, 4.9], "RPBE": [-1.7, 0.7, 2.3], "range": [3.5, 3.1, 2.9], "range_without_RPBE": [1.8, 1.5, 1.2]}}, "backward": {"rev-vdW-DF2_zero_point_change_to_the_top_eV": -0.19, "rev-vdW-DF2_prefactor_over_the_top_at_300_°C_per_s": "2.2e+14", "log10_rate_constant_per_s": {"rev-vdW-DF2": [10.7, 11.4, 11.9], "r²SCAN+rVV10": [9.7, 10.6, 11.3], "optB88-vdW": [10.7, 11.4, 12.0], "RPBE": [13.0, 13.1, 13.1], "range": [3.3, 2.5, 1.8], "range_without_RPBE": [1.0, 0.8, 0.7]}}}, "in_rev-vdW-DF2": {"apart": {"Ni(Me-amd)*": "Ni to 2 Al and 2 Ni; N to 1 Al", "H*": "H to 1 Al and 2 Ni", "Ni*": "Ni to 2 Al and 2 Ni", "HMe-amd*": "N to 1 Al and 1 Ni; C to 1 Ni; N to 1 Al"}, "along_the_path": {"before": {"eV_against_the_top_on_the_structures_mesh": -1.06, "parting_Ni1–N12_Å": 1.85, "forming_N12–H17_Å": 3.88, "bonded": "Ni to 2 Al and 2 Ni; N to 1 Al; H to 2 Ni"}, "top": {"eV_against_the_top_on_the_structures_mesh": 0.0, "parting_Ni1–N12_Å": 2.02, "forming_N12–H17_Å": 1.42, "bonded": "Ni to 2 Al and 2 Ni; N to 1 Al; H to 1 Ni"}, "after": {"eV_against_the_top_on_the_structures_mesh": -0.47, "parting_Ni1–N12_Å": 2.04, "forming_N12–H17_Å": 1.04, "bonded": "Ni to 2 Al and 2 Ni; N to 1 Al"}}, "at_the_top": {"bonds_to_the_slab_Å": {"Ni1–Al(s)": [2.3, 2.74], "Ni1–Ni(s)": [2.36, 2.39], "N6–Al(s)": [2.01], "H17–Ni(s)": [1.82]}, "own_bonds_Å": {"C2–N6": 1.46, "N6–C7": 1.32, "C7–C8": 1.5, "Ni1–N12": 2.02, "C7–N12": 1.38, "N12–C13": 1.47}, "bader_charge_e": -0.91, "bader_charges_e": {"Ni1": -0.33, "C2": 0.33, "N6": -1.32, "C7": 0.96, "C8": 0.02, "N12": -1.05, "C13": 0.3}, "work_function_eV": {"clean": 4.89, "with_it": 3.26}, "d_band_centre_of_the_bonded_atoms_when_clean_eV": -1.53, "largest_move_of_a_slab_atom_Å": 0.35, "wavenumbers_cm-1": "1207i 52 66 80 95 121 142 149 164 184 204 212 229 250 315 364 391 514 541 596 781 934 971 991 1027 1053 1076 1108 1112 1126 1144 1318 1349 1376 1404 1410 1425 1428 1436 1439 1449 1510 2892 2910 2935 2956 2975 2989 2994 3007 3059", "structure_Å": "Ni1 0.00 0.00 1.49; C2 3.30 2.70 3.04; H3 4.09 3.17 2.43; H4 3.74 2.46 4.02; H5 2.50 3.44 3.17; N6 2.82 1.51 2.35; C7 2.18 0.59 3.06; C8 1.99 0.72 4.55; H9 1.25 0.00 4.91; H10 2.93 0.54 5.09; H11 1.65 1.73 4.80; N12 1.72 -0.53 2.41; C13 1.61 -1.79 3.16; H14 2.47 -1.93 3.83; H15 0.68 -1.84 3.74; H16 1.60 -2.61 2.42; H17 2.65 -0.77 1.36; Al(s) -1.97 1.30 0.10; Al(s) 1.24 -1.02 -0.16; Ni(s) 0.54 1.53 -0.23; Ni(s) -1.36 -1.12 -0.13; Al(s) 2.97 1.40 0.34; Ni(s) 3.70 -0.99 -0.11"}}, "run_times": ["a search for a fragment's poses with the learned potential PET-MAD (80 atoms): 884 s on 16 vCPUs (AMD EPYC).", "a search for a step's saddles with the learned potential PET-MAD (81 atoms): 2,405 s on 16 vCPUs (AMD EPYC).", "rev-vdW-DF2 search for a saddle and its ends in our DFT code, with the learned potential PET-MAD choosing the steps, 2 runs (81 atoms): 739 to 1,575 s each on 16 vCPUs (AMD EPYC).", "rev-vdW-DF2 relaxation of a slab in our DFT code (64 atoms): 23 s on 16 vCPUs (AMD EPYC).", "rev-vdW-DF2 single point on a slab in our DFT code, with a search for lower electronic states, 3 runs (64 to 81 atoms): 12 to 241 s each on 16 vCPUs (AMD EPYC).", "r²SCAN+rVV10 single point on a slab in our DFT code, with a search for lower electronic states, 2 runs (64 to 81 atoms): 68 to 142 s each on 16 vCPUs (AMD EPYC).", "optB88-vdW single point on a slab in our DFT code, with a search for lower electronic states, 2 runs (64 to 81 atoms): 25 to 59 s each on 16 vCPUs (AMD EPYC).", "RPBE single point on a slab in our DFT code, with a search for lower electronic states, 2 runs (64 to 81 atoms): 17 to 31 s each on 16 vCPUs (AMD EPYC).", "searches for saddles and their ends with a learned potential, and not DFT (81 atoms): 11 s on one shared H100.", "rev-vdW-DF2 force constants of an adsorbate by finite differences in our DFT code, 3 runs (81 atoms): 433 to 630 s each on 16 vCPUs (AMD EPYC)."]}